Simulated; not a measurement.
{"formula": "C16H17ClN4OS", "space_group": "P-1", "property": "relaxed structure and formation energy", "method": {"name": "r²SCAN+rVV10", "program": "dft", "known_error": "On molecular and organic crystals with hydrogen in our tests, none with a Hubbard U, it put 14 formation energies 0.1 eV per atom below their measured enthalpies, and made volumes 5% too small, on average. Its competing phases and elements may have used any of our builds. Put on one zero, their energies agreed within 0.13 meV per atom in nine of ten, but about one magnetic run in fifty ended in another state."}, "notes": ["The hull is built from a list of measured and predicted phases of these elements, in the same method. Most of those were relaxed by a learned potential and then loosely by DFT, which in a few left the potential's cell as it was.", "The formation energy leaves out zero-point energy, which matters with so much hydrogen, and in our tests those of compounds rich in N–H bonds lay 0.06 to 0.19 eV per atom below their measured enthalpies.", "The cohesive energy is relative to free atoms, and not to free molecules.", "An organic compound can lie far above the hull and still keep, since its bonds change only over high barriers.", "The groups are judged by their atoms' distances, and leave out bonds to metals.", "A label such as C1 counts that element's sites, in the structure's order.", "The formation energy is relative to graphite, H₂ molecules, O₂ molecules, N₂ molecules, orthorhombic S₈ and Cl₂ molecules.", "Our list of phases has no other structure of this formula, so none was compared.", "In a crystal of molecules, the gap in r²SCAN+rVV10 was typically 35 to 45% narrower than by G₀W₀ in our tests."], "values": {"formation_energy_eV_per_atom": -0.116, "energy_above_hull_meV_per_atom": 212, "cohesive_energy_eV_per_atom": 4.85, "band_gap_eV": 2.68, "gap_is_direct": false, "least_direct_gap_eV": 2.69, "density_g_per_cm3": 1.46, "volume_Å3_per_atom": 9.91, "magnetic_order": "none", "covalent_groups_of_non_metals_per_formula_unit": {"C11H5ClN3OS": 1, "C5H12N": 1}, "dimensions_of_bonding": 0, "is_polar": false, "nearest_neighbours_Å": {"H–N": 1.03, "C–H": 1.08, "C–N": 1.16, "C–O": 1.25, "C–C": 1.38, "C–S": 1.69, "C–Cl": 1.74}, "neighbours": {"C1": "1 N at 1.16 Å and 1 C at 1.41 Å (N–C–C 175°)", "C2": "1 N at 1.34 Å and 2 C at 1.40 and 1.48 Å", "C3 and C7": "3 C at 1.39 to 1.48 Å", "C4, C8 and C11": "2 H at 1.09 to 1.10 Å (107° apart) and 2 C at 1.51 to 1.53 Å (C–C–C 111 to 112°)", "C5": "2 N at 1.35 and 1.37 Å (119° apart) and 1 S at 1.69 Å", "C6 and C12": "2 H at 1.09 Å (109° apart), 1 N at 1.49 Å and 1 C at 1.51 to 1.52 Å (N–C–C 109 to 110°)", "C9, C13, C15 and C16": "1 H at 1.08 to 1.09 Å and 2 C at 1.38 to 1.40 Å (C–C–C 118 to 121°)", "C10": "1 O at 1.25 Å, 1 N at 1.37 Å and 1 C at 1.43 Å", "C14": "2 C at 1.38 and 1.39 Å (122° apart) and 1 Cl at 1.74 Å", "H1, H3, H4, H5, H6, H7, H9, H10, H11, H12, H13, H14, H15 and H17": "1 C at 1.08 to 1.10 Å", "H2": "1 N at 1.04 Å, facing 1 N at 2.36 Å (N–H···N 129°)", "H8 and H16": "1 N at 1.03 to 1.04 Å, facing 1 O at 1.77 to 1.78 Å (N–H···O 155 to 173°)", "O": "1 C at 1.25 Å", "N1": "1 C at 1.16 Å", "N2": "2 C at 1.34 and 1.35 Å (120° apart)", "N3": "2 H at 1.04 Å (107° apart) and 2 C at 1.49 Å (C–N–C 112°)", "N4": "1 H at 1.03 Å and 2 C at 1.37 Å (C–N–C 125°)", "S": "1 C at 1.69 Å", "Cl": "1 C at 1.74 Å"}, "lowest_mixture_of_other_formulas": [{"formula": "C", "share_of_atoms": 0.4}, {"formula": "(NH4)2S", "space_group": "Fm-3m", "share_of_atoms": 0.275, "formation_energy_eV_per_atom": -0.377, "structure_is_from": "OQMD"}, {"formula": "NH3·H2O", "space_group": "Pbca", "share_of_atoms": 0.175, "formation_energy_eV_per_atom": -0.675}, {"formula": "NH4Cl", "space_group": "P-43m", "share_of_atoms": 0.15, "formation_energy_eV_per_atom": -0.706, "structure_is_from": "the Materials Project"}], "energy_above_that_mixture_meV_per_atom": 212}, "structure": {"cell": {"a": 7.411, "b": 9.587, "c": 11.54, "alpha": 100.19, "beta": 90.51, "gamma": 100.37}, "sites": [["C", "2i", 0.0195, 0.1625, 0.4236], ["C", "2i", 0.0374, 0.6685, 0.3961], ["C", "2i", 0.0663, 0.2912, 0.5068], ["C", "2i", 0.1109, 0.2188, 0.9814], ["C", "2i", 0.1815, 0.5339, 0.6775], ["C", "2i", 0.1861, 0.1897, 0.096], ["C", "2i", 0.2162, 0.7542, 0.3744], ["C", "2i", 0.2235, 0.3532, 0.9452], ["C", "2i", 0.2408, 0.787, 0.2617], ["C", "2i", 0.2411, 0.3796, 0.4967], ["C", "2i", 0.2432, 0.4827, 0.0458], ["C", "2i", 0.3216, 0.4486, 0.1569], ["C", "2i", 0.3614, 0.7926, 0.4581], ["C", "2i", 0.4109, 0.8564, 0.2347], ["C", "2i", 0.4402, 0.1092, 0.6849], ["C", "2i", 0.4672, 0.1418, 0.573], ["H", "2i", 0.032, 0.7677, 0.0069], ["H", "2i", 0.069, 0.3434, 0.2033], ["H", "2i", 0.0982, 0.102, 0.1283], ["H", "2i", 0.11, 0.1242, 0.9126], ["H", "2i", 0.1091, 0.5122, 0.0649], ["H", "2i", 0.1277, 0.7583, 0.1971], ["H", "2i", 0.1597, 0.3776, 0.8673], ["H", "2i", 0.2495, 0.3038, 0.269], ["H", "2i", 0.3241, 0.1655, 0.0876], ["H", "2i", 0.3303, 0.5771, 0.0218], ["H", "2i", 0.3288, 0.5365, 0.2317], ["H", "2i", 0.3073, 0.056, 0.7078], ["H", "2i", 0.3424, 0.7708, 0.5467], ["H", "2i", 0.3599, 0.3321, 0.9209], ["H", "2i", 0.3537, 0.1128, 0.5083], ["H", "2i", 0.42, 0.5565, 0.584], ["H", "2i", 0.4575, 0.4201, 0.1452], ["O", "2i", 0.3473, 0.3567, 0.4149], ["N", "2i", 0.0069, 0.9421, 0.6471], ["N", "2i", 0.0174, 0.4498, 0.6855], ["N", "2i", 0.1998, 0.3206, 0.1893], ["N", "2i", 0.2907, 0.4952, 0.5864], ["S", "2i", 0.2534, 0.6871, 0.7757], ["Cl", "2i", 0.4385, 0.8988, 0.0946]], "relaxed_in": "r²SCAN+rVV10", "before_relaxation": {"source": "a measured one from the Crystallography Open Database", "space_group": "P-1", "cell": {"a": 7.486, "b": 9.826, "c": 11.695, "alpha": 100.17, "beta": 90.2, "gamma": 101.05}, "sites": [["C", "2i", 0.0187, 0.1658, 0.4288], ["C", "2i", 0.0351, 0.667, 0.3932], ["C", "2i", 0.0675, 0.2935, 0.5116], ["C", "2i", 0.1094, 0.2181, 0.9902], ["C", "2i", 0.1818, 0.5327, 0.6779], ["C", "2i", 0.1849, 0.1948, 0.1051], ["C", "2i", 0.2139, 0.7532, 0.3712], ["C", "2i", 0.2229, 0.346, 0.9498], ["C", "2i", 0.2383, 0.788, 0.2609], ["C", "2i", 0.2405, 0.381, 0.5], ["C", "2i", 0.2434, 0.4747, 0.044], ["C", "2i", 0.3207, 0.4481, 0.1558], ["C", "2i", 0.3583, 0.7904, 0.4531], ["C", "2i", 0.4065, 0.8583, 0.2346], ["C", "2i", 0.4469, 0.1076, 0.6865], ["C", "2i", 0.4722, 0.1419, 0.5773], ["H", "2i", 0.0177, 0.7682, 0.0003], ["H", "2i", 0.092, 0.345, 0.2054], ["H", "2i", 0.1028, 0.1164, 0.1324], ["H", "2i", 0.108, 0.1331, 0.9301], ["H", "2i", 0.1231, 0.501, 0.058], ["H", "2i", 0.1402, 0.7636, 0.2047], ["H", "2i", 0.1633, 0.3636, 0.8797], ["H", "2i", 0.242, 0.318, 0.263], ["H", "2i", 0.3062, 0.1694, 0.094], ["H", "2i", 0.3252, 0.5545, 0.0183], ["H", "2i", 0.3293, 0.5329, 0.2171], ["H", "2i", 0.3311, 0.0614, 0.7069], ["H", "2i", 0.3414, 0.7698, 0.5291], ["H", "2i", 0.3448, 0.3266, 0.9289], ["H", "2i", 0.3726, 0.1191, 0.5222], ["H", "2i", 0.395, 0.5468, 0.5854], ["H", "2i", 0.4447, 0.4282, 0.1438], ["O", "2i", 0.3453, 0.3589, 0.4185], ["N", "2i", 0.0107, 0.9349, 0.6402], ["N", "2i", 0.0183, 0.4496, 0.6871], ["N", "2i", 0.2003, 0.3258, 0.1928], ["N", "2i", 0.2897, 0.4946, 0.5875], ["S", "2i", 0.2552, 0.6833, 0.7735], ["Cl", "2i", 0.4336, 0.9018, 0.0966]]}}, "measured": ["Measured at 200 K: a = 7.486 Å, b = 9.826 Å, c = 11.695 Å, α = 100.17°, β = 90.20° and γ = 101.05° (Balalaie et al., Zeitschrift für Kristallographie - New Crystal Structures 220, 269, 2005; COD 8101770). The relaxed volume is 4.5% smaller. In the measured cell, the relaxed fractional coordinates put every atom but H within 0.12 Å of its measured place, and every H within 0.23 Å. A measured place of H is often rough, above all where it was found with X-rays, which hardly see H and put it too near the atom that it is bonded to."], "notes_on_the_results": {"notes": ["DFT reaches this structure both by itself and after a learned potential has taken the relaxation's first steps. No distortion of lower symmetry was looked for, except any that an order of spins or orbitals brings, so the crystal may be unstable against one.", "The strongest bonds, judged by their lengths, form separate C₁₁H₅ON₃SCl and C₅H₁₂N groups, and the shortest contact between those is H–O at 1.77 Å. That joins two of one kind of part, and not parts of different kinds. Between atoms other than H it is O–N at 2.75 Å.", "No moments survive from a start with parallel spins.", "The band gap is indirect, from a point near k = (−0.16, 0.02, 0.05) to a point near k = (0.34, 0.25, 0.25). The least direct gap lies at a point near k = (0.32, 0.26, 0.16). Here k is in the reciprocal axes of the conventional cell."]}, "run_times": {"relaxation_and_ground_state": ["The learned potential PET-MAD, first guess at the structure, which DFT may not use (80 atoms): 1.9 min on 4 vCPUs (AMD EPYC).", "r²SCAN+rVV10 single point, 2 runs (80 atoms, 12 k-points, spin-polarised): 9 to 20 s each on 16 vCPUs.", "r²SCAN+rVV10 relaxation, 5 runs (80 atoms): from 19 s (60 k-points, 2 steps) to 68 s (12 k-points, 14 steps) on 16 vCPUs, summing to 3.4 min.", "r²SCAN+rVV10 single point with band energies, 2 runs (80 atoms, 12 k-points): 48 s (bands at 53 k-points) and 74 s (bands at 84 k-points) on 16 vCPUs (Intel Xeon).", "Together these used 1.7 vCPU-hours."]}}